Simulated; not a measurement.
{"formula": "CsKO", "space_group": "R3m", "property": "Bader charges", "method": {"name": "r²SCAN+rVV10, with Bader's analysis of the density", "program": "our DFT code", "known_error": "In our tests on over 100 crystals, our DFT code's and VASP's mean charges of an element differed by 0.01 e in the median, and by about 0.3 e at most, in perchlorates, where our DFT code's match a calculation with all the electrons."}, "notes": ["A Bader charge is not an oxidation state: in a salt it's usually smaller, and in an alloy it also counts how the atoms share the space.", "Our own script averages the atoms' charges, and gives any maximum of the density on a bond between two like atoms of a non-metal or metalloid to those atoms.", "The remaining notes are on the crystal's structure and ground state.", "The gap in r²SCAN+rVV10 is typically 20 to 30% too narrow, by our tests."], "caution": "The crystal's structure or ground state is in some doubt; see the notes after the results.", "values": {"mean_charges_e": {"Cs": 0.7, "K": 0.77, "O": -1.47}, "mean_basin_volumes_Å3": {"Cs": 38.1, "K": 21.6, "O": 20.9}}, "structure": {"cell": {"a": 4.223, "c": 15.667}, "sites": [["Cs", "3a", 0, 0, 0], ["K", "3a", 0, 0, 0.4918], ["O", "3a", 0, 0, 0.7614]], "relaxed_in": "r²SCAN+rVV10", "starting_structure": "a calculated one from the Open Quantum Materials Database"}, "ground_state": {"method": "r²SCAN+rVV10", "program": "our DFT code", "energy_above_hull_meV_per_atom": 46, "magnetic_order": "none"}, "notes_on_the_results": {"notes": ["The remaining notes are on the crystal's structure and ground state.", "The crystal's strongest bonds, judged by their lengths, formed layers before its relaxation, and now form a three-dimensional network.", "An estimate puts this formula's other structure higher. It rests on a stored DFT result in our DFT code's r²SCAN, shifted by a fit to the scale of our DFT code's r²SCAN+rVV10. Only the shift depends on a structure that a learned potential relaxed."]}, "run_times": {"this_property": ["Our DFT code, r²SCAN+rVV10 single point with Bader charges (3 atoms, 675 k-points): 17 s on 4 vCPUs (Intel Xeon)."]}}